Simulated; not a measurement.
{"formula": "MnRhZn", "space_group": "Cm", "property": "altermagnetism and spin splitting", "method": {"name": "r²SCAN", "program": "dft", "known_error": "Its classing of a given order agreed with a second analysis for all 137 antiferromagnets in our tests, so it is as sure as the calculated order and structure."}, "notes": ["In the calculated order, spins are opposed in all of the Mn–Mn pairs at 2.86 Å and in none at 3.57 Å. The real crystal's pattern can be another.", "The remaining notes are on the crystal's structure and ground state.", "The crystal's structure is within 0.1 Å of space group Imm2.", "r²SCAN can give a metal moments that are too large, or that the real one lacks, and can choose the wrong order.", "r²SCAN's large moments on Mn made several metals' volumes over 5% too large in our tests."], "caution": "The crystal's structure or ground state is in some doubt; see the notes after the results.", "structure": {"cell": {"a": 8.547, "b": 3.568, "c": 2.858, "beta": 108.78}, "sites": [["Mn", "2a", 0, 0, 0], ["Rh", "2a", 0.3398, 0, 0.329], ["Zn", "2a", 0.6751, 0, 0.6686]], "relaxed_in": "r²SCAN", "starting_structure": "a calculated one from the Alexandria database"}, "values": {"is_altermagnet": false, "largest_spin_moment_within_a_sphere_μB": 3.79}, "ground_state": {"method": "r²SCAN", "program": "dft", "energy_above_hull_meV_per_atom": 0, "magnetic_order": "antiferromagnetic"}, "notes_on_the_results": {"notes": ["It isn't an altermagnet, since a translation takes one spin's atoms to the other's, which makes the two spins' bands the same at every k-point. None of the orders that were searched is one.", "The remaining notes are on the crystal's structure and ground state.", "The crystal's relaxation began in space group I4mm with 3 atoms in the primitive cell, and didn't keep that symmetry.", "Against the structure on which the magnetic orders were first compared, the lowest one's relaxation strains the crystal by up to 12.4%."]}}